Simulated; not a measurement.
{"formula": "Ba4Ta2WO12", "space_group": "R3m", "property": "second-order optical susceptibility", "method": {"name": "r²SCAN perturbation theory to third order, for the electrons at low frequency with the ions held", "program": "The DFT code, with our own scripts for the figures over directions", "known_error": "In our tests on 17 crystals with gaps over 1.5 eV in r²SCAN, a main entry was typically 15% from the one measured with infrared light and at worst 3 times it, in NaNO₂, and small entries were far rougher."}, "notes": ["The response has local fields but no excitons, and keeps r²SCAN's own gap, which is about 3.4 eV on its k-mesh, though a mesh can miss the band edges.", "d is half of χ⁽²⁾, in Voigt's notation with x along a and z along c. Symmetry, and Kleinman's at low frequency, gives the entries that aren't listed, and all change sign in the inverted crystal.", "A powder's d is Kurtz and Perry's root mean square over orientations, which ignores phase matching. The largest d is a size, without its sign.", "Miller's ratio is the powder's d over the cube of the mean linear susceptibility.", "The values leave out spin–orbit coupling.", "The remaining notes are on the crystal's structure and ground state.", "In a wide-gap oxide of Ti, V, Nb, Ta, Mo or W, the gap in r²SCAN is typically 0 to 15% below the measured edge of absorption, by our tests.", "With spin–orbit coupling a gap in r²SCAN is usually too narrow, so it needn't be nearer the real one than the gap without."], "values": {"powder_d_pm_per_V": 2.19, "largest_d_with_pump_and_harmonic_polarised_alike_pm_per_V": 3.16, "light_polarised_for_that_d": "at θ = 65° from z and φ = −30° from x", "d_pm_per_V": {"d31": 1.99, "d33": -1.89, "d22": 1.64}, "refractive_indices_for_light_polarised": {"across c": 2.143, "along c": 2.032}, "miller_ratio_pm_per_V": 0.054}, "structure": {"cell": {"a": 5.779, "c": 28.181}, "sites": [["Ba", "3a", 0, 0, 0], ["Ba", "3a", 0, 0, 0.1505], ["Ba", "3a", 0, 0, 0.4218], ["Ba", "3a", 0, 0, 0.5782], ["Ta", "3a", 0, 0, 0.2883], ["Ta", "3a", 0, 0, 0.7105], ["W", "3a", 0, 0, 0.8671], ["O", "9b", 0.1634, 0.8366, 0.7418], ["O", "9b", 0.1639, 0.8361, 0.3269], ["O", "9b", 0.1654, 0.8346, 0.9137], ["O", "9b", 0.1754, 0.8246, 0.5026]], "relaxed_in": "r²SCAN", "starting_structure": "a guess, made by putting other elements into another crystal's structure, and relaxing or resizing it with learned potentials"}, "ground_state": {"method": "r²SCAN", "program": "dft", "energy_above_hull_meV_per_atom": 0, "magnetic_order": "none"}, "run_times": {"this_property": ["r²SCAN DFPT Raman tensors and χ⁽²⁾ with their ground state (19 atoms, 3×3×3 k-mesh, 4×4×4 k-mesh for the density and further k-points of its own for the field's response): 1.8 min on 16 vCPUs (AMD EPYC)."]}}